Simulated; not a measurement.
{"formula": "Pt", "space_group": "Fm-3m", "property": "thermal expansion", "method": {"name": "the quasi-harmonic approximation to first order (Grüneisen's relation), by finite displacements in r²SCAN", "program": "The DFT code for the forces and stresses, with our own scripts for the phonons and their sums", "known_error": "In our test of r²SCAN on 24 metals, mostly elements, the mean coefficient near 300 K was typically 10% from the measured one, and nine in ten were within 27%."}, "notes": ["The phonons are frozen waves at 12 special wavevectors, in supercells of up to 6 atoms, with the crystal pulled and pushed by up to 0.8%.", "The modes and the stiffness are kept as at 0 K, so above 300 K a real crystal's coefficient usually rises further than these do.", "The full quasi-harmonic approximation, which lets the crystal soften as it swells, is no surer than the first order. Here it takes each frequency as a straight line in the strain, which raised its value by 1 to 8% in our test on seven cubic crystals.", "In our test, a finer set of wavevectors typically moved the Grüneisen parameter of a group of modes by under 0.1, but by up to 0.4, and its mean frequency by up to 6%.", "Left out are defects, melting and other changes of phase, and any anharmonicity beyond the modes' shift with strain.", "The electrons are smeared by 0.25 eV, which weakens any anomaly that comes from the Fermi surface.", "A mean coefficient is over the directions, and at one temperature unless a range is named. The bulk moduli are Reuss's bound. Those at 0 and 300 K are the static lattice's at those temperatures' volumes, so they have only the softening that comes from swelling. The modes are grouped by frequency, and their Grüneisen parameters are weighted by heat capacity. Those, the thermal pressures and any compliances are at the volume of 0 K with zero-point motion, and the mean coefficient is the thermal pressure over three times the modulus there.", "The values leave out spin–orbit coupling."], "caution": "The crystal's structure or ground state is in some doubt; see the notes after the results.", "structure": {"cell": {"a": 3.94}, "sites": [["Pt", "4a", 0, 0, 0]], "relaxed_in": "r²SCAN", "starting_structure": "a measured one from the Crystallography Open Database"}, "values": {"mean_linear_expansion_at_300_K_1e-6_per_K": 9.8, "mean_linear_expansion_by_temperature_1e-6_per_K": {"100 K": 7.9, "200 K": 9.4, "300 K": 9.8, "400 K": 10.0, "500 K": 10.1, "700 K": 10.3, "1000 K": 10.5, "1300 K": 10.7}, "mean_linear_expansion_from_300_to_1000_K_1e-6_per_K": 10.2, "fully_quasi_harmonic_expansion_at_300_K_1e-6_per_K": 10.6, "electrons_part_of_expansion_1e-6_per_K": 0.2, "mean_gruneisen_parameter_at_300_K": 2.85, "mean_frequency_by_third_of_the_modes_cm-1": {"lowest": 73, "middle": 112, "highest": 163}, "gruneisen_parameter_by_third_of_the_modes": {"lowest": 3.0, "middle": 2.9, "highest": 2.8}, "part_of_mean_expansion_by_third_of_the_modes_1e-6_per_K": {"lowest": 3.4, "middle": 3.2, "highest": 3.0}, "thermal_pressure_at_300_K_MPa_per_K": 7.8, "zero_point_swelling_percent_of_volume": 0.24, "volume_at_300_K_Å3_per_atom": 15.43, "density_at_300_K_g_per_cm3": 20.99, "static_bulk_modulus_GPa": 270, "bulk_modulus_at_0_K_GPa": 267, "bulk_modulus_at_300_K_GPa": 258, "heat_capacity_at_constant_pressure_at_300_K_J_per_K_mol_atoms": 26.1, "specific_heat_at_300_K_J_per_g_K": 0.134, "electrons_part_of_heat_capacity_J_per_K_mol_atoms": 1.2}, "measured": ["The measured bulk modulus is 274.1 GPa, an isothermal modulus, at room temperature, by inelastic x-ray scattering, on a single crystal (Kamada et al., Comptes Rendus Géoscience, 2019).", "The measured heat capacity is 25.9 J/(K·mol of atoms), at 298 K (quoted by the CRC Handbook of Chemistry and Physics, 2000).", "The measured linear thermal expansion is 8.86 × 10⁻⁶/K, at 273 K, by interferometric dilatometry (quoted by Schooley, Journal of Research of the National Institute of Standards and Technology, 1990).", "Measured: Grüneisen parameter 2.54 (fcc).", "Measured: Grüneisen parameter 2.54 (fcc, 298 K, from expansion, compressibility and heat capacity).", "Measured: bulk modulus 278 GPa.", "Measured: bulk modulus 276.4 GPa (300 K).", "Measured: bulk modulus 276 GPa (fcc).", "Measured: density 21450 kg/m³ (cubic, 293 K).", "Measured: density 21.4 g/cm³ (cubic).", "Measured: density 21.45 g/cm³ (native platinum).", "Measured: heat capacity 25.9 J/(mol K) (fcc, 293 K).", "Measured: heat capacity 26.1 J/(mol K) (fcc, 293 K).", "Measured: heat capacity 25.8 J/(mol K) (293 K).", "Measured: linear thermal expansion coefficient 9 10⁻⁶/K (face-centered cubic).", "Measured: linear thermal expansion coefficient 8.99 10⁻⁶/K (fcc, room temperature or 0-100 C mean).", "Measured: linear thermal expansion coefficient 9 10⁻⁶/K (fcc, 293 K).", "Measured: volume 15.09 Å³/atom (diffraction).", "Measured: volume 15.08 Å³/atom (diffraction)."], "ground_state": {"method": "r²SCAN", "program": "dft", "energy_above_hull_meV_per_atom": 0, "magnetic_order": "none"}, "notes_on_the_results": {"notes": ["The wavevectors were chosen by the learned potentials PET-OMAD and PET-MAD, which give 9.1 and 13.4 × 10⁻⁶/K for the mean coefficient, on structures that the potentials relaxed and DFT didn't. In our tests such a set typically missed a denser one's mean coefficient by 1%, and one time in ten by 4%.", "No mode at these wavevectors has a negative Grüneisen parameter.", "In DFT the crystal passes our test of stability at the wavevectors that give these numbers, near the volume that zero-point motion gives it. It is stable throughout the zone in the learned potentials PET-OMAD, PET-MAD and PET-OMat, on structures that the potentials relaxed and DFT didn't.", "A separate calculation of its harmonic spectrum, by frozen waves, found no imaginary mode at its own wavevectors.", "The remaining notes are on the crystal's structure and ground state.", "Learned potentials relaxed some other structures of this formula and put them higher, and DFT didn't calculate them, so one may still be lower."]}, "run_times": {"this_property": ["The learned potential PET-OMAD, relaxation, and quasi-harmonic phonons in supercells (1-atom unit cell): 27 s on 4 vCPUs (AMD EPYC).", "The learned potential PET-MAD, relaxation, and quasi-harmonic phonons in supercells (1-atom unit cell): 44 s on 4 vCPUs (AMD EPYC).", "The learned potential PET-OMat, relaxation, and quasi-harmonic phonons in supercells (1-atom unit cell): 30 s on 4 vCPUs (AMD EPYC).", "r²SCAN single point, 30 runs: from 2 s (1 atom, 24×24×24 k-mesh) to 54 s (6 atoms, 288 k-points) on 4 vCPUs (AMD EPYC), summing to 12 min.", "Together these used 56 vCPU-minutes."]}}